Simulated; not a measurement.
{"formula": "BaAl4O7", "space_group": "Pnma", "property": "point defect", "of": {"defect": "Cl on O's site", "site": ["O", "8d", 0.1097, 0.6134, 0.6454]}, "method": {"name": "HSE06 supercell at one k-point, with the atoms held where r²SCAN left them after a search in PBEsol, and corrected for its size", "program": "VASP 6.6.1, with our DFT code for the band gap and the permittivities, and pydefect 0.10.1 for the correction", "known_error": "Twenty donors' levels were 0.13 eV from measured ones on average, but the eight deeper than 0.1 eV were 0.3 off and the worst 1.2."}, "notes": ["The remaining notes are on the crystal's structure and ground state.", "The gap in r²SCAN is typically 20 to 30% too narrow, by our tests."], "caution": "Some of these results are doubtful; see the notes after them.", "structure": {"cell": {"a": 10.264, "b": 12.891, "c": 4.898}, "sites": [["Ba", "4c", 0.1664, 0.25, 0.2266], ["Al", "8d", 0.0922, 0.6319, 0.2937], ["Al", "8d", 0.1569, 0.0016, 0.7997], ["O", "4c", 0.3384, 0.25, 0.7082], ["O", "8d", 0.0693, 0.1162, 0.8024], ["O", "8d", 0.1097, 0.6134, 0.6454], ["O", "8d", 0.1899, 0.5312, 0.1453]], "relaxed_in": "r²SCAN", "starting_structure": "a calculated one from the Materials Project"}, "values": {"host_band_gap_eV": 6.03, "stable_charges": null, "transition_levels": [{"charges": "+1/-1", "above_valence_band_eV": null, "below_conduction_band_eV": null}]}, "ground_state": {"method": "r²SCAN", "program": "our DFT code", "energy_above_hull_meV_per_atom": 40, "magnetic_order": "none"}, "notes_on_the_results": {"notes": ["Charges from +1 to −1 were calculated, in a supercell of 96 atoms whose images lie 9.8 Å apart. There, at one mean-value k-point, away from Γ, VASP relaxed 14 defect structures with PBEsol, and then, with r²SCAN, the best at each charge that the defect held. A relaxation stops, often at its first step in the second functional, once it is predicted to gain under 4 meV more in the first or 8 meV in the second, and that gain is counted. One that runs out of steps may have up to 50 meV left. The size correction (after Kumagai and Oba) uses a static permittivity of 8.6 to 16.8 by axis. Of three sites it is on the one that is lowest at a charge of +1, by 0.72 and 1.84 eV in PBEsol. Its other charges were started only there, and on another site its levels may differ. Of the four sites that O has, only three were calculated.", "VASP then ran HSE06 on two of the defect's structures and on the perfect cell, with the atoms held. Those are the states that were stable in r²SCAN or might become so, and the hybrid hasn't tested any other charge. The valence-band top is the perfect cell's highest level, moved by r²SCAN's step from its k-point to the true top, and the gap of 6.0 eV is HSE06's by our DFT code.", "As the Fermi level rises through the gap, the defect's charge seems to go from +1 to −1. (+1/−1) isn't settled: at a charge of 0, the search for a trapped electron found only one that has at most a quarter of its orbital on any one atom, and whose depth this method can't give. Such a carrier can still be a small polaron that one atom shares with its neighbours. By r²SCAN or r²SCAN+rVV10, with the self-interaction taken out, most that we examined had over two thirds of their orbital on seven atoms. Whatever that state's energy, the charges +1 and −1 cross 5.60 eV above the valence-band top and 0.43 eV below the conduction-band bottom, so the donor level is at least that deep. The charge of −1 may not be stable at all, since the state at a charge of 0 may lie lower.", "Counting from the valence-band top, the study from r²SCAN's energies, in the same gap, has (+1/−1) unsettled at 5.71 eV.", "At a charge of +1, it has 1 Al at 2.17 Å, where O had 2 Al at 1.74 Å (of which 1 Al is now 2.97 Å away), and lies 0.4 Å off the site, and one Al atom has moved 1.1 Å away from the defect's site. At a charge of −1, it has 3 Al at 2.61 to 3.15 Å, 7 O at 2.78 to 3.08 Å and 2 Ba at 2.97 to 3.09 Å, where O had 2 Al at 1.74 Å, 2 O at 2.79 to 2.82 Å and 1 Ba at 2.92 Å (of which 1 Al is now 3.18 Å away), and lies 2.1 Å off the site, and one O atom has moved 1.2 Å away from the defect's site.", "At a charge of −1 at least one starting structure didn't settle, or rearranged the whole cell, and is left out.", "At a charge of −1 it has moved so far that it is really an interstitial beside a vacancy. Only the nearest neighbours are listed, so longer bonds may be left out.", "HSE06 often makes so wide a gap too narrow, by a few tenths of an eV or, in the widest, by over 2 eV, so levels may lie further from one edge or both than is given, and one just inside the true gap may be missed.", "The remaining notes are on the crystal's structure and ground state.", "The crystal's relaxation began in space group Pmc2_1 with 48 atoms in the primitive cell, and ended within 0.03 Å of the higher symmetry of space group Pnma.", "Another structure of this formula, one built by analogy with a form of SrAl₄O₇, in space group C2/c, lies 24 meV per atom below the crystal."]}, "run_times": {"this_property": ["Our DFT code, r²SCAN single point (48 atoms, 16 k-points): 42 s on 4 vCPUs (Intel Xeon).", "Our DFT code, r²SCAN single point (48 atoms, 72 k-points): 41 s on 16 vCPUs (Intel Xeon).", "Our DFT code, HSE06 single point with band energies (48 atoms, 8 k-points, bands at 1 k-point): 91 s on 32 vCPUs (AMD EPYC).", "Our DFT code, r²SCAN single point with band energies (48 atoms, 32 k-points, bands at 4 k-points): 15 s on 16 vCPUs (AMD EPYC).", "Our DFT code, r²SCAN DFPT Γ-point phonons, permittivity and Born charges with their ground state (48 atoms, 16 k-points, further k-points of its own for the field's response): 4.8 min on 16 vCPUs (Intel Xeon).", "pydefect, finite-size charge corrections, 18 runs: 2 to 7 s each on 4 vCPUs, summing to 48 s.", "Its runs, timed or not, include those on the perfect crystal, and the semilocal search for the defect's structures."]}}